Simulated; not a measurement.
{"formula": "CaMg11Pd", "space_group": "C2/m", "property": "plasma frequency and Fermi velocity", "method": {"name": "r²SCAN", "program": "The DFT code and BoltzTraP2 26.3.1", "known_error": "In our tests on 28 metals, its plasma frequencies missed the measured ones by 13% in the median and were mostly too high, most of all in the magnets Fe and FeSn, at 1.7 and 2.6 times the measured."}, "notes": ["BoltzTraP2 interpolated the bands from 4599 irreducible k-points. The sums over the Fermi surface are at 300 K, without spin–orbit coupling. The plasma frequency is Drude's, unscreened. All electrons are taken to have one mean free path λ, which isn't calculated. Correlations that make electrons heavier are left out."], "structure": {"cell": {"a": 5.725, "b": 14.419, "c": 7.665, "beta": 110.66}, "sites": [["Ca", "2a", 0, 0, 0], ["Mg", "2c", 0, 0, 0.5], ["Mg", "4e", 0.25, 0.25, 0], ["Mg", "8j", 0.0962, 0.396, 0.2229], ["Mg", "8j", 0.1889, 0.1696, 0.3611], ["Pd", "2d", 0, 0.5, 0.5]], "relaxed_in": "r²SCAN", "starting_structure": "a calculated one from the Alexandria database"}, "values": {"plasma_frequency_eV": 5.07, "rms_fermi_velocity_1e5_m_per_s": 6.45, "resistivity_times_mean_free_path_1e-16_ohm_m2": 13.5, "lowest_plasma_frequency_eV": 4.94, "highest_plasma_frequency_eV": 5.22, "resistivity_times_mean_free_path_along_best_axis_1e-16_ohm_m2": 12.8, "resistivity_times_mean_free_path_along_worst_axis_1e-16_ohm_m2": 14.2}, "ground_state": {"method": "r²SCAN", "program": "dft", "energy_above_hull_meV_per_atom": 25, "magnetic_order": "none"}, "notes_on_the_results": {"notes": ["The plasma frequency is 5.22 eV at 9° from the normal to the bc plane, 5.05 at 9° from c and 4.94 along b, with a root mean square of 5.07. On their own k-mesh, these sums have 0.54 states per eV and atom at the Fermi level.", "The resistivity times λ is 12.8 × 10⁻¹⁶ Ω m² at 13° from [101], 13.7 at 4° from [10−1] and 14.2 along b, with a harmonic mean of 13.5."]}, "run_times": {"this_property": ["r²SCAN single point with band energies, 11 runs (13 atoms, 192 k-points): from 13 s (bands at 97 k-points) to 77 s (bands at 1,646 k-points) on 16 vCPUs (AMD EPYC), summing to 6.8 min.", "BoltzTraP2, band interpolation and Boltzmann transport, 4 runs (13 atoms, 8 bands): from 4 s (97 irreducible k-points) to 17 s (1,646 irreducible k-points) on 4 vCPUs (AMD EPYC), summing to 32 s.", "BoltzTraP2, band interpolation and Boltzmann transport (13 atoms, 8 bands, 4,599 irreducible k-points): 53 s on 32 vCPUs (Intel Xeon).", "Together these used 2.3 vCPU-hours."]}}